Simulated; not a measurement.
{"reaction": "Mg(OtBu)2 → Mg(OtBu) + OtBu", "what": "Loss of OtBu from bis(tert-butoxo)magnesium as a radical, in the gas", "ligands": {"OtBu": "tert-butoxo"}, "about": "Each species is calculated as one uncharged molecule in vacuum, in its lowest form found, whatever its form in a real solid, liquid or vapour. Molecules are chosen to fill series, and some have never been made.", "series": ["Loss of OtBu from M(OtBu)2 as a radical, in the gas", "Loss of X from MgX2 as a radical, in the gas", "Loss of OtBu from Mg(OtBu)Z as a radical, in the gas"], "method": {"program": "The DFT code, in Gaussian basis sets, with all electrons and scalar relativity (X2C).", "structures": "Shapes, conformers and spins were searched with the learned potential OrbMol-v2. The lowest few of each spin were then relaxed in PBE0-D3(BJ), which also gave the harmonic vibrations. That used x2c-TZVPPall on C and H, and the energies' basis on other atoms.", "energies": "Single points on those structures, each with a search for lower electronic states, in x2c-TZVPPall (quadruple zeta from K on) with added diffuse functions, and with no counterpoise correction. Open shells are unrestricted, and so is a singlet where that lowers it. Each species has the spin that is lowest in ωB97M-V, which is the main method. ωB97M(2) is a double hybrid.", "CCSD(T)": "On restricted Hartree–Fock orbitals, in x2c-TZVPPall, plus MP2's change on going to x2c-QZVPPall with added diffuse functions. Hf to Hg instead have cc-pwCVTZ-PP and cc-pwCVQZ-PP, with core potentials. The valence is correlated, with any shells just under it, and the rest is frozen. It isn't extrapolated to a complete basis.", "thermal_terms": "An ideal gas at 1 bar, of rigid rotors with PBE0-D3(BJ)'s unscaled harmonic vibrations. The entropy of modes under about 100 cm⁻¹ is damped by Grimme's formula. Only one conformer counts, so entropies and free energies of floppy molecules are rough. All the methods share these terms, and the spin–orbit shift.", "charges_and_bond_orders": "Intrinsic charges and spin populations come from the DFT code's own form of intrinsic atomic orbitals, and bond orders are Wiberg–Mayer indices in similar orbitals.", "spin_orbit_coupling": "Only degenerate radicals' first-order lowering is counted, from their PBE0 orbitals, or for a free atom from the DFT code's built-in PBE atom."}, "check_against_measurements": "This reaction counts as unchecked, as the check had too few cases like it. On 36 measured main-group bond enthalpies (nearly all to H, halogens or alkyls, and none of them to Ga or In), ωB97M-V is off by a mean of 10 kJ/mol (3.1%), and passes the marks that were set beforehand.", "check_of_the_search": "Of 139 random reactions that were searched again, with 2.5 times the effort and other random starts, 0 of 263 species and 2 of 32 saddles came out over 4 kJ/mol lower. The largest fall in a barrier was 41 kJ/mol (13%). The reaction enthalpies moved by a mean of 0.1 kJ/mol (0.04%). That leaves out 1 whose repeat hadn't ended.", "products_less_reactants": {"enthalpy_at_298_K_kJ_per_mol": {"ωB97M-V": 401.9, "PBE0-D3(BJ)": 370.9, "r²SCAN-D4": 371.2, "ωB97M(2)": 387.3, "CCSD(T)": 409.6}, "agreement": "The 5 values agree on its sign. They span 39 kJ/mol, or 10% of ωB97M-V's.", "its_parts_kJ_per_mol": {"ωB97M-V electronic energy": 411.3, "spin–orbit shift": -0.8, "PBE0-D3(BJ) zero-point energy": -8.2, "heating to 298 K": -0.4}, "PBE0-D3(BJ)_entropy_at_298_K_J_per_mol_K": 165, "ωB97M-V_Gibbs_energy_at_1_bar_kJ_per_mol": {"298 K": 353, "500 K": 316, "700 K": 280}, "D3(BJ)_dispersion's_part_of_PBE0's_value_kJ_per_mol": 4.5}, "the_broken_bond_in_PBE0-D3(BJ)": {"ligand": "OtBu", "distances_Å": {"Mg–O": 1.758}, "bond_order": 0.31, "relaxed_force_constant_N_per_m": 364, "ligand's_intrinsic_charge_e": -0.88, "ligand's_Bader_charge_e": -0.88, "electronic_energy_to_part_the_unrelaxed_fragments_kJ_per_mol": 386, "their_relaxation_afterwards_kJ_per_mol": {"the rest": 0, "the ligand": -6}}, "ceilings_on_the_rate": {"method": "A rough ceiling, as no path was searched: the equilibrium constant, times the rate at which the two products would rejoin if every collision of hard spheres 5 Å across did so, and at most kT/h. A barrier to rejoining, a change of spin or the need to line up makes the real rate lower, perhaps by powers of ten. It's the forward rate alone, in the high-pressure limit, so a small molecule at a reactor's pressure can be far slower, and a surface far faster. The rates aren't checked against measurements, and an error of 10 kJ/mol changes one 8-fold at 300 °C. The methods share their entropies, whose error can be tenfold too, and isn't in the spread.", "200 °C": {"log10_of_the_rate_per_s": {"ωB97M-V": -25.7, "PBE0-D3(BJ)": -22.2, "r²SCAN-D4": -22.3, "ωB97M(2)": -24.1, "CCSD(T)": -26.5}, "spread_across_methods_in_powers_of_ten": 4.3, "in_ωB97M-V": {"set_by": "the products' parting", "ΔH_kJ_per_mol": 400, "log10_of_the_prefactor_of_exp(−ΔH/RT)_per_s": 18.5}}, "300 °C": {"log10_of_the_rate_per_s": {"ωB97M-V": -17.9, "PBE0-D3(BJ)": -15.0, "r²SCAN-D4": -15.1, "ωB97M(2)": -16.5, "CCSD(T)": -18.6}, "spread_across_methods_in_powers_of_ten": 3.5, "in_ωB97M-V": {"set_by": "the products' parting", "ΔH_kJ_per_mol": 399, "log10_of_the_prefactor_of_exp(−ΔH/RT)_per_s": 18.5}}, "400 °C": {"log10_of_the_rate_per_s": {"ωB97M-V": -12.4, "PBE0-D3(BJ)": -10.0, "r²SCAN-D4": -10.0, "ωB97M(2)": -11.3, "CCSD(T)": -13.0}, "spread_across_methods_in_powers_of_ten": 3.0, "in_ωB97M-V": {"set_by": "the products' parting", "ΔH_kJ_per_mol": 398, "log10_of_the_prefactor_of_exp(−ΔH/RT)_per_s": 18.5}}}, "species": [{"species": "Mg(OtBu)2", "name": "bis(tert-butoxo)magnesium", "formula": "C8H18MgO2", "spin": "singlet", "starts_relaxed": {"by the learned potential": 32, "by DFT, until clearly higher": 1}, "in_PBE0-D3(BJ)": {"bonds_to_the_centre": [{"ligand": "OtBu", "count": 2, "distances_Å": {"Mg–O": 1.758}, "bond_order": 0.31, "relaxed_force_constant_N_per_m": 364, "ligand's_intrinsic_charge_e": -0.88}], "angles_degrees": {"O–Mg–O": [180]}, "centre's_charge_e": {"intrinsic": 1.75, "Bader": 1.77}, "dipole_moment_D": 0.01, "highest_filled_level_eV": -7.09, "orbital_gap_eV": 6.02, "zero_point_energy_kJ_per_mol": 657.4, "entropy_at_298_K_J_per_mol_K": 514, "strongest_harmonic_infrared_bands_[cm⁻¹,km/mol]": [[137, 113], [1138, 190], [1274, 759], [3038, 131], [3124, 380]], "atoms_Å": "Mg 0.000 0.000 0.000; C 3.040 -2.390 -0.689; C 2.469 -1.847 0.619; C 2.009 -3.004 1.501; C 3.535 -1.033 1.349; O 1.385 -1.029 0.337; H 3.358 -1.564 -1.329; H 3.900 -3.041 -0.514; H 2.277 -2.962 -1.220; H 1.237 -3.581 0.987; H 2.834 -3.676 1.748; H 1.588 -2.619 2.432; H 3.126 -0.633 2.279; H 3.857 -0.196 0.726; H 4.410 -1.640 1.591; C -2.466 2.240 -2.073; C -2.480 1.839 -0.601; C -3.762 1.072 -0.287; C -2.398 3.087 0.275; O -1.387 1.026 -0.339; H -1.544 2.777 -2.305; H -2.511 1.349 -2.703; H -3.312 2.883 -2.325; H -3.818 0.172 -0.902; H -4.651 1.677 -0.479; H -3.770 0.772 0.763; H -2.395 2.803 1.329; H -3.242 3.758 0.101; H -1.475 3.631 0.063"}}, {"species": "Mg(OtBu)", "name": "(tert-butoxo)magnesium", "formula": "C4H9MgO", "spin": "doublet", "⟨S²⟩_in_ωB97M-V": 0.75, "starts_relaxed": {"by the learned potential": 24, "by DFT, until clearly higher": 1}, "in_PBE0-D3(BJ)": {"bonds_to_the_centre": [{"ligand": "OtBu", "count": 1, "distances_Å": {"Mg–O": 1.775}, "bond_order": 0.28, "relaxed_force_constant_N_per_m": 327, "ligand's_intrinsic_charge_e": -0.93}], "centre's_charge_e": {"intrinsic": 0.93, "Bader": 0.9}, "centre's_intrinsic_spin_population": 0.93, "dipole_moment_D": 1.71, "highest_filled_level_eV": -5.43, "orbital_gap_eV": 3.12, "zero_point_energy_kJ_per_mol": 328.0, "entropy_at_298_K_J_per_mol_K": 357, "strongest_harmonic_infrared_bands_[cm⁻¹,km/mol]": [[1098, 104], [1271, 309], [1378, 50], [3036, 62], [3124, 192]], "atoms_Å": "Mg 0.000 0.000 0.000; C -0.874 1.088 3.682; C 0.143 1.651 2.692; C -0.178 3.115 2.402; C 1.549 1.539 3.279; O 0.081 0.926 1.512; H -0.655 0.037 3.883; H -1.879 1.155 3.261; H -0.859 1.631 4.630; H 0.540 3.517 1.684; H -0.140 3.725 3.307; H -1.178 3.198 1.970; H 1.642 2.097 4.214; H 1.787 0.491 3.476; H 2.280 1.929 2.568"}}, {"species": "OtBu", "name": "tert-butoxyl radical", "formula": "C4H9O", "smiles": "CC(C)(C)[O]", "spin": "doublet", "⟨S²⟩_in_ωB97M-V": 0.754}], "run_times": ["search over shapes, conformers and spins, with the learned potential OrbMol-v2, 3 runs (14 to 29 atoms): 17 to 85 s each on 4 vCPUs (AMD EPYC, Intel Xeon).", "PBE0-D3(BJ) relaxations and vibrations, in the DFT code (29 atoms): 123 s on 16 vCPUs (AMD EPYC).", "single points in four functionals, with PBE0's charges and bond orders, in the DFT code (29 atoms): 102 s on 16 vCPUs (AMD EPYC).", "PBE0-D3(BJ) relaxations and vibrations, in the DFT code, 2 runs (14 to 15 atoms): 50 to 98 s each on 4 vCPUs (AMD EPYC).", "single points in four functionals, with PBE0's charges and bond orders, in the DFT code, 2 runs (14 to 15 atoms): 70 to 85 s each on 4 vCPUs (AMD EPYC).", "CCSD(T) in a triple-zeta basis, and MP2 in a quadruple-zeta one, in the DFT code (29 atoms): 37 s on one H200.", "CCSD(T) in a triple-zeta basis, and MP2 in a quadruple-zeta one, in the DFT code, 2 runs (14 to 15 atoms): 158 to 460 s each on 16 vCPUs (AMD EPYC).", "PBE0-D3(BJ) single points of the two unrelaxed fragments, in the DFT code (14 atoms): 14 s on 8 vCPUs (AMD EPYC)."]}